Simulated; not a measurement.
{"formula": "Zr2Cr4Si5", "space_group": "Ibam", "property": "Bader charges", "method": {"name": "r²SCAN, with Bader's analysis of the density", "program": "our DFT code", "known_error": "In our tests on over 100 crystals, our DFT code's and VASP's mean charges of an element differed by 0.01 e in the median, and by about 0.3 e at most, in perchlorates, where our DFT code's match a calculation with all the electrons."}, "notes": ["Sites are numbered by element in the order of the structure's list, and are given only where an element's atoms differ by 0.05 e or more.", "A Bader charge is not an oxidation state: in a salt it's usually smaller, and in an alloy it also counts how the atoms share the space.", "Our own script averages the atoms' charges, and gives any maximum of the density on a bond between two like atoms of a non-metal or metalloid to those atoms.", "Electrons between the atoms, as in an electride, count as an atom's unless the density has a maximum there.", "The remaining notes are on the crystal's structure and ground state.", "r²SCAN puts the magnetic metals Cr, Fe and Co too low in energy beside many of their compounds, so one that has been made can seem unstable, most of all where that element is among its competing phases.", "r²SCAN can give a metal moments that are too large, or that the real one lacks, and can choose the wrong order."], "caution": "The crystal's structure or ground state is in some doubt; see the notes after the results.", "values": {"mean_charges_e": {"Zr": 1.41, "Cr": 0.48, "Si": -0.95}, "charges_of_unlike_sites_e": {"Si1": -1.07, "Si2": -0.68, "Si3": -1.17}, "mean_basin_volumes_Å3": {"Zr": 13.2, "Cr": 11.3, "Si": 16.6}}, "structure": {"cell": {"a": 7.671, "b": 16.182, "c": 4.983}, "sites": [["Zr", "8j", 0.1226, 0.1416, 0], ["Cr", "8g", 0, 0.3098, 0.25], ["Cr", "8j", 0.2456, 0.4391, 0], ["Si", "4a", 0, 0, 0.25], ["Si", "8j", 0.0744, 0.5633, 0], ["Si", "8j", 0.2062, 0.7882, 0]], "relaxed_in": "r²SCAN", "starting_structure": "a measured one from the Crystallography Open Database"}, "ground_state": {"method": "r²SCAN", "program": "our DFT code", "energy_above_hull_meV_per_atom": 18, "magnetic_order": "antiferromagnetic"}, "notes_on_the_results": {"notes": ["The remaining notes are on the crystal's structure and ground state.", "In its magnetic order, a distortion shifts atoms by up to 0.03 Å, which is averaged out in the structure that is given."]}, "run_times": {"this_property": ["Our DFT code, r²SCAN single point with Bader charges (22 atoms, 320 k-points, spin-polarised): 3.6 min on 16 vCPUs (AMD EPYC)."]}}